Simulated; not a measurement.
{"formula": "SrGa2Al6", "space_group": "P4/mmm", "property": "relaxed structure and formation energy", "method": {"name": "r²SCAN", "program": "dft", "known_error": "On alloys and other crystals with few anions or none in our tests, it missed measured formation enthalpies by 0.05 eV per atom and volumes by 1.5% on average. Its competing phases and elements may have used any of our builds. Put on one zero, their energies agreed within 0.13 meV per atom in nine of ten, but about one magnetic run in fifty ended in another state."}, "notes": ["A learned potential took the relaxation's first steps, and DFT finished it. No distortion of lower symmetry was looked for, except any that an order of spins or orbitals brings, so the crystal may be unstable against one.", "The hull is built from a list of measured and predicted phases of these elements, in the same method. Most of those were relaxed by a learned potential and then loosely by DFT, which in a few left the potential's cell as it was.", "The states at the Fermi level are averaged over about 0.1 eV.", "A label such as Al1 counts that element's sites, in the structure's order.", "The formation energy is relative to fcc Sr (ferromagnetic in r²SCAN, unlike the real metal; the moments lower that metal by about 8 meV per Sr atom), α-Ga and fcc Al.", "Our list of phases has no other structure of this formula, so none was compared."], "values": {"formation_energy_eV_per_atom": -0.168, "energy_above_hull_meV_per_atom": 73, "cohesive_energy_eV_per_atom": 3.39, "band_gap_eV": 0.0, "states_at_fermi_level_per_eV_per_atom": 0.37, "unenhanced_sommerfeld_coefficient_mJ_per_K2_per_mol_of_atoms": 0.86, "density_g_per_cm3": 3.82, "volume_Å3_per_atom": 18.77, "magnetic_order": "none", "dimensions_of_bonding": 3, "is_polar": false, "nearest_neighbours_Å": {"Ga–Ga": 2.62, "Ga–Al": 2.64, "Al–Al": 2.84, "Sr–Ga": 3.22}, "neighbours": {"Sr": "8 Ga at 3.22 Å and 8 Al at 3.60 Å", "Ga": "1 Ga at 2.62 Å, 4 Al at 2.64 Å and 4 Sr at 3.22 Å", "Al1": "12 Al (8 at 2.84 and 4 at 2.95 Å) [cuboctahedron]", "Al2": "12 Al (8 at 2.84 and 4 at 2.95 Å) [cuboctahedron]", "Al3": "2 Ga at 2.64 Å, 8 Al (4 at 2.84 and 4 at 2.95 Å) and 2 Sr at 3.60 Å"}, "lowest_mixture_of_other_formulas": [{"formula": "SrGa2Al2", "space_group": "I4/mmm", "share_of_atoms": 0.556, "formation_energy_eV_per_atom": -0.433, "structure_is_from": "the Materials Project"}, {"formula": "Al", "share_of_atoms": 0.444}], "energy_above_that_mixture_meV_per_atom": 73}, "structure": {"cell": {"a": 4.166, "c": 9.733}, "sites": [["Sr", "1a", 0, 0, 0], ["Ga", "2h", 0.5, 0.5, 0.1348], ["Al", "1b", 0, 0, 0.5], ["Al", "1d", 0.5, 0.5, 0.5], ["Al", "4i", 0, 0.5, 0.3015]], "relaxed_in": "r²SCAN", "before_relaxation": {"source": "a calculated one from the Alexandria database", "space_group": "P4/mmm", "cell": {"a": 4.184, "c": 9.875}, "sites": [["Sr", "1a", 0, 0, 0], ["Ga", "2h", 0.5, 0.5, 0.1333], ["Al", "1b", 0, 0, 0.5], ["Al", "1d", 0.5, 0.5, 0.5], ["Al", "4i", 0, 0.5, 0.3009]]}}, "notes_on_the_results": {"notes": ["No moments survive from a start with parallel spins."]}, "run_times": {"relaxation_and_ground_state": ["The learned potential PET-MAD, first guess at the structure, which DFT may not use (9 atoms): 13 s on 4 vCPUs (AMD EPYC).", "r²SCAN single point, 4 runs (9 atoms): from 5 s (196 k-points, light settings) to 12 s (576 k-points) on 4 vCPUs (AMD EPYC), summing to 34 s.", "r²SCAN relaxation (9 atoms, 256 k-points, 6 steps): 16 s on 4 vCPUs (AMD EPYC).", "r²SCAN relaxation (9 atoms, 576 k-points, 6 steps): 11 s on 16 vCPUs (AMD EPYC).", "r²SCAN single point with band energies (9 atoms, 256 k-points, bands at 144 k-points): 5 s on 16 vCPUs (AMD EPYC).", "Together these used 8.5 vCPU-minutes."]}}